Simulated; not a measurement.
{"formula": "ZrTi4Rh", "space_group": "C2/m", "property": "altermagnetism and spin splitting", "method": {"name": "r²SCAN", "program": "dft", "known_error": "Its classing of a given order agreed with a second analysis for all 137 antiferromagnets in our tests, so it is as sure as the calculated order and structure."}, "caution": "The crystal's structure or ground state is in some doubt; see the notes after the results.", "values": {"is_altermagnet": false, "largest_spin_moment_within_a_sphere_μB": 0.29}, "structure": {"cell": {"a": 9.755, "b": 4.573, "c": 5.539, "beta": 122.79}, "sites": [["Zr", "2a", 0, 0, 0], ["Ti", "4i", 0.3004, 0, 0.6612], ["Ti", "4i", 0.3435, 0, 0.1862], ["Rh", "2c", 0, 0, 0.5]], "relaxed_in": "r²SCAN", "starting_structure": "a calculated one from the Alexandria database"}, "ground_state": {"method": "r²SCAN", "program": "dft", "energy_above_hull_meV_per_atom": 67, "magnetic_order": "antiferromagnetic", "kind_of_order_is_decided_in_this_method": false}, "notes_on_the_results": {"notes": ["In the calculated order, spins are parallel out to 2.70 Å, and opposed in all of the Ti1–Ti1 pairs at 2.74 Å and in none of the Ti1–Ti2 pairs at 2.88 Å. An element's sites are numbered as they come in the structure. The real crystal's pattern can be another.", "It isn't an altermagnet, since an inversion takes one spin's atoms to the other's, which makes the two spins' bands the same at every k-point. None of the orders that were searched is one.", "The remaining notes are on the crystal's structure and ground state.", "The magnetic order is undecided, since the lowest states are too close to rank with confidence. DFT often gives a metal weak moments that the real one lacks, so this one's may not be real."]}}